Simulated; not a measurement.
{"formula": "CaGa2Se4", "space_group": "I422", "property": "point defect", "of": {"defect": "La on Ca's site"}, "method": {"name": "HSE06 supercell at one k-point, with the atoms held where r²SCAN+rVV10 left them after a search in PBEsol, and corrected for its size", "program": "VASP 6.6.1, with our DFT code for the band gap and the permittivities, and pydefect 0.10.1 for the correction"}, "notes": ["Charges from +1 to −3 were calculated, in a supercell of 56 atoms whose images lie 12.3 Å apart. There, at one mean-value k-point, away from Γ, VASP relaxed 21 defect structures with PBEsol, and then, with r²SCAN+rVV10, the best at each charge that the defect held. A relaxation stops, often at its first step in the second functional, once it is predicted to gain under 4 meV more in the first or 8 meV in the second, and that gain is counted. One that runs out of steps may have up to 50 meV left. The size correction (after Kumagai and Oba) uses a static permittivity of 11.6 to 18.2 by axis.", "Where La has a partly filled d or f shell, its levels are less sure, since its structures and spins come from semilocal functionals, and a hybrid too can misplace such a shell.", "Only the nearest neighbours are listed, so longer bonds may be left out.", "The remaining notes are on the crystal's structure and ground state.", "The gap in r²SCAN+rVV10 is typically 20 to 30% too narrow, by our tests."], "caution": "Some of these results are doubtful; see the notes after them.", "structure": {"cell": {"a": 7.487, "c": 6.196}, "sites": [["Ca", "2a", 0, 0, 0], ["Ga", "4c", 0, 0.5, 0], ["Se", "8j", 0.1749, 0.6749, 0.25]], "relaxed_in": "r²SCAN+rVV10", "starting_structure": "a calculated one from the Alexandria database"}, "values": {"host_band_gap_eV": 2.63, "stable_charges": [1, 0], "further_charges_may_be_stable": true, "transition_levels": [{"charges": "+1/0", "above_valence_band_eV": null, "below_conduction_band_eV": null}]}, "ground_state": {"method": "r²SCAN+rVV10", "program": "our DFT code", "energy_above_hull_meV_per_atom": 34, "magnetic_order": "none"}, "notes_on_the_results": {"notes": ["VASP then ran HSE06 on two of the defect's structures and on the perfect cell, with the atoms held. Those are the states that were stable in r²SCAN or might become so, with any other spin that lay lowest in PBEsol but that neither of the two could hold, and the hybrid hasn't tested any other charge. The valence-band top is the perfect cell's highest level, moved by r²SCAN's step from its k-point to the true top, and the gap of 2.6 eV is HSE06's by our DFT code.", "As the Fermi level rises through the gap, the defect's charge goes from +1 to 0. (+1/0) isn't settled: at a charge of 0, the search for a trapped electron found only one that has at most a quarter of its orbital on any one atom, and whose depth this method can't give. Whatever that state's energy, the charges +1 and −1 cross 2.62 eV above the valence-band top and 0.01 eV below the conduction-band bottom, so the donor level is at least that deep. It isn't known whether the defect can turn negative.", "Counting from the valence-band top, the study from r²SCAN+rVV10's energies, in the same gap, has (+1/−1) unsettled at 2.47 eV.", "At a charge of +1, it has 8 Se at 3.15 Å and 4 Ga at 3.75 Å, where Ca had 8 Se at 3.17 Å and 4 Ga at 3.74 Å.", "HSE06 often makes so wide a gap too narrow, by a few tenths of an eV or, in the widest, by over 2 eV, so levels may lie further from one edge or both than is given, and one just inside the true gap may be missed.", "The remaining notes are on the crystal's structure and ground state.", "The crystal lies 34 meV per atom above another structure of this formula, a measured one (COD 1537523) in space group Fddd."], "on_the_method": {"known_error": "Twenty donors' levels were 0.13 eV from measured ones on average, but the eight deeper than 0.1 eV were 0.3 off and the worst 1.2."}}, "run_times": {"this_property": ["Our DFT code, r²SCAN single point, 2 runs (7 atoms): 6 s (45 k-points) and 11 s (6×6×6 k-mesh) on 4 vCPUs (AMD EPYC).", "Our DFT code, r²SCAN single point with band energies, 4 runs (7 atoms): from 4 s (5×5×5 k-mesh, bands at 4 k-points) to 14 s (45 k-points, bands at 61 k-points) on 4 vCPUs (AMD EPYC), summing to 35 s.", "Our DFT code, HSE06 single point with band energies (7 atoms, 45 k-points, bands at 6 k-points): 69 s on 16 vCPUs (Intel Xeon).", "Our DFT code, r²SCAN DFPT Γ-point phonons, permittivity and Born charges with their ground state (7 atoms, 5×5×5 k-mesh, further k-points of its own for the field's response): 53 s on 16 vCPUs (Intel Xeon).", "pydefect, finite-size charge corrections, 28 runs: 2 to 3 s each on 4 vCPUs, summing to 71 s.", "Its runs, timed or not, include those on the perfect crystal, and the semilocal search for the defect's structures."]}}